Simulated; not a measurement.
{"formula": "K2Ge(IO3)6", "space_group": "R-3", "property": "point defect", "of": {"defect": "interstitial O"}, "method": {"name": "HSE06 supercell at one k-point, with the atoms held where r²SCAN left them after a search in PBEsol, and corrected for its size", "program": "VASP 6.6.1, with our DFT code for the band gap and the permittivities, and pydefect 0.10.1 for the correction", "known_error": "This sort of defect wasn't checked systematically, but donors' levels deeper than 0.1 eV were 0.3 eV from measured ones on average, and anion vacancies' 0.5 eV; it binds localised holes less deeply than our study in r²SCAN, by up to 2 eV in the widest gaps."}, "notes": ["Charges from +4 to −2 were calculated, in a supercell of 54 atoms whose images lie 10.0 Å apart. There, at one mean-value k-point, away from Γ, VASP relaxed 24 defect structures with PBEsol, and then, with r²SCAN, the best at each charge that the defect held. A relaxation stops, often at its first step in the second functional, once it is predicted to gain under 4 meV more in the first or 8 meV in the second, and that gain is counted. One that runs out of steps may have up to 50 meV left. The size correction (after Kumagai and Oba) uses a static permittivity of 11.4 to 13.1 by axis.", "Each charge's spin was chosen at a k-point that splits degenerate levels, and in PBEsol unless another came close there, so a higher one may be the true one. Only its likeliest places were calculated, so a lower one may have been missed. Only the nearest neighbours are listed, so longer bonds may be left out.", "The remaining notes are on the crystal's structure and ground state.", "The gap in r²SCAN is typically 20 to 30% too narrow, by our tests."], "caution": "Some of these results are doubtful; see the notes after them.", "values": {"host_band_gap_eV": 4.53, "stable_charges": [3, 2, 1, 0, -2], "transition_levels": [{"charges": "+3/+2", "above_valence_band_eV": 0.72, "below_conduction_band_eV": 3.81}, {"charges": "+2/+1", "above_valence_band_eV": 1.02, "below_conduction_band_eV": 3.51}, {"charges": "+1/0", "above_valence_band_eV": 1.59, "below_conduction_band_eV": 2.94}, {"charges": "0/-2", "above_valence_band_eV": 2.32, "below_conduction_band_eV": 2.2}]}, "structure": {"cell": {"a": 11.167, "c": 11.394}, "sites": [["K", "6c", 0, 0, 0.3244], ["Ge", "3a", 0, 0, 0], ["I", "18f", 0.0208, 0.4104, 0.7742], ["O", "18f", 0.0532, 0.5716, 0.3611], ["O", "18f", 0.0641, 0.5362, 0.1205], ["O", "18f", 0.0794, 0.1556, 0.1013]], "relaxed_in": "r²SCAN", "starting_structure": "a measured one from the Crystallography Open Database"}, "ground_state": {"method": "r²SCAN", "program": "our DFT code", "energy_above_hull_meV_per_atom": 0, "magnetic_order": "none"}, "notes_on_the_results": {"notes": ["VASP then ran HSE06 on six of the defect's structures and on the perfect cell, with the atoms held. Those are the states that were stable in r²SCAN or might become so, and the hybrid hasn't tested any other charge. The valence-band top is the perfect cell's highest level, moved by r²SCAN's step from its k-point to the true top, and the gap of 4.5 eV is HSE06's by our DFT code. These values leave out spin–orbit coupling, which narrows the ground state's gap by 0.05 eV.", "As the Fermi level rises through the gap, the defect's charge goes from +3 to +2, then +1, then 0, then −2. (+3/+2) lies 0.72 eV above the valence-band top and 3.81 eV below the conduction-band bottom. (+2/+1) lies 1.02 eV above the valence-band top and 3.51 eV below the conduction-band bottom. (+1/0) lies 1.59 eV above the valence-band top and 2.94 eV below the conduction-band bottom. (0/−2) lies 2.32 eV above the valence-band top and 2.20 eV below the conduction-band bottom. It takes more than one electron at once (negative U), and there the charge −1 lies 0.33 eV higher.", "Counting from the valence-band top, the study from r²SCAN's energies, in the same gap, has (+3/+2) at 0.62 eV; (+2/+1) at 1.03 eV; (+1/0) at 1.56 eV; (0/−1) at 2.22 eV; (−1/−2) at 2.39 eV. That study's energy at a charge of −1 isn't plain r²SCAN's, whose self-interaction tends to spread a carrier. The trapped hole's energy is taken from its orbital, as calculated in the same structure without that carrier.", "At a charge of −2, it has 1 I at 1.84 Å, and 2 O atoms have moved 0.7 to 0.8 Å away from it. At a charge of 0, it has 1 O at 1.48 Å. At a charge of +1, with one unpaired electron and 83% of the atoms' spin on two O, it has 1 O at 1.32 Å. At a charge of +2, with two unpaired electrons and 90% of the atoms' spin on two O, it has 1 O at 1.23 Å. At a charge of +3, with one unpaired electron and 92% of the atoms' spin on three O, it has 2 O at 1.36 Å.", "At a charge of +2, HSE06 leaves a force of 1.8 eV/Å, net of any in the perfect cell, on an atom, so that state might gain up to some tenths of an eV by relaxing. With self-interaction taken out, the study in r²SCAN traps a hole 2.39 eV from the valence-band top, at a charge of −1. Methods can differ by half an eV or more on such a carrier, even on one structure.", "In r²SCAN another spin lay about as low at a charge of +2. The hybrid wasn't run with that spin, so such a charge may be more stable than it seems here.", "In the study in r²SCAN, the last hole at a charge of +3 is bound hardly more deeply, if at all, than one that traps itself in the perfect crystal, which gains 0.50 eV with its self-interaction avoided. So it may belong or pass to the host, and that charge may not be stable. HSE06 often makes so wide a gap too narrow, by a few tenths of an eV or, in the widest, by over 2 eV, so levels may lie further from one edge or both than is given, and one just inside the true gap may be missed."]}, "run_times": {"this_property": ["Our DFT code, HSE06 single point with band energies (27 atoms, 3×3×3 k-mesh, bands at 2 k-points): 2.0 min on 16 vCPUs (Intel Xeon).", "Our DFT code, r²SCAN single point with band energies (27 atoms, 54 k-points, bands at 4 k-points): 11 s on 16 vCPUs (Intel Xeon).", "Our DFT code, r²SCAN DFPT Γ-point phonons, permittivity and Born charges with their ground state (27 atoms, 3×3×3 k-mesh, further k-points of its own for the field's response): 81 s on 16 vCPUs (Intel Xeon).", "pydefect, finite-size charge corrections, 40 runs: 1 to 5 s each on 4 vCPUs, summing to 86 s.", "Its runs, timed or not, include those on the perfect crystal, and the semilocal search for the defect's structures."]}}